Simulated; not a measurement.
{"fragment": "WI3", "formula": "WI3", "face": "W(110)", "about": "Part of a network of reactions for the thermal atomic layer deposition of W on itself. The slab was cut from the crystal at rev-vdW-DF2's lattice (a = 3.172 Å), and is 6.7 Å thick, with its lowest 50% of atoms held. In rev-vdW-DF2's tests of this slab with Cl, CO and an adatom, a finer k-mesh than the energies' moved an energy of adsorption by up to 0.04 eV (2.1%), a wider cell (where the site was the same) by 0.010 eV (0.5%), and more held layers by 0.02 eV (0.8%), where the percentages are of those energies' mean size.", "method": "Plane-wave PAW DFT. rev-vdW-DF2 made the structures and vibrations, from starts that learned potentials proposed, and r²SCAN+rVV10, optB88-vdW and RPBE are single points on those structures. optB88-vdW is close kin to rev-vdW-DF2, so their agreement shows little, and RPBE has no dispersion, so it binds large fragments too weakly. A star marks what is adsorbed. Each fragment is alone in its cell on a clean face, where a film that grows is crowded and rough. Energies are electronic, with no zero-point energy unless they say so. The slab is W64, with its lowest 32 atoms held, in a cell of 1.14 nm² by 25 Å, with a dipole correction. Its k-mesh is 3×3 for structures and 3×3 for energies, which are extrapolated from a Gaussian smearing of 0.2 eV. Each energy had a search for lower electronic states. rev-vdW-DF2's also tested for a magnet, and the other methods have spin only where it found one. Free molecules and solids were relaxed in rev-vdW-DF2 too, in cells and meshes of their own, and each method has one cutoff for them and the slab. Atoms count as bonded within 1.22 times the sum of their covalent radii plus 0.1 Å, and hollows of different stacking aren't told apart. Wavenumbers are with the slab held still, so by the reduced mass the stretch of a bond to one of its atoms is too low, by up to about half where that atom is much the lighter.", "search": "The learned potential PET-MAD relaxed 112 starts, which were made by docking it at random sites. It then tried 64 changes to the lowest. Another learned potential relaxed 144 more starts. DFT relaxed 4 of the proposed structures.", "known_errors": ["Against 9 binding energies of H, O and small molecules on Ru, Rh and Ir, derived from measurements, the mean absolute error was 0.33 eV (29% of the mean size) in rev-vdW-DF2, 0.49 (43%) in r²SCAN+rVV10, 0.33 (29%) in optB88-vdW and 0.29 (25%) in RPBE. In rev-vdW-DF2, all of them were too strong. RPBE's error is mostly that of NH₃ and two alkanes, which it binds too weakly or not at all. In rev-vdW-DF2, 7 differences between them of over 0.2 eV (0.61 on average) were 25% off, and 100% had the right sign. So rev-vdW-DF2 missed our pass mark (0.2 eV and 25%, with differences under 50% off and 85% right in sign). Trends between faces are barely tested. No measured case had a halogen, a precursor or a large ligand, or was on Mo or a compound.", "In all 26 whole reactions that were checked against tabulated enthalpies (of metal halides, carbonyls and RuO₄), all four methods put the way from the gaseous precursor to the film too far uphill, by a mean 1.6 to 1.9 eV a molecule (47% to 57% of the mean size). Their spread doesn't show this error, and how it's shared among the steps is unknown.", "A random 75 early fragments were searched again, about three times as hard and from another seed. In rev-vdW-DF2 that found a state over 0.1 eV lower (3% of a mean formation energy) in 6 of them, by at most 0.8 eV. The larger ones among them had had about 50 to 65 starts on PET-MAD, where later ones have 112."], "first_starts_that_became_something_else_on_PET-MAD": {"WI2* + I*": 38, "WI* + 2 I*": 34, "W* + 3 I*": 31}, "adsorption_energy_eV": {"reaction": "WI3(g) → WI3*", "unpaired_electrons_in_the_gas": 3, "rev-vdW-DF2": -7.43, "r²SCAN+rVV10": -7.72, "optB88-vdW": -7.21, "RPBE": -5.57, "range": "2.15 eV, 31% of their mean size (0.51 eV without RPBE)", "signs": "agree"}, "formation_energy_eV": {"reaction": "W(solid) + 3 HI(g) → WI3* + 1.5 H2(g)", "rev-vdW-DF2": -5.53, "r²SCAN+rVV10": -6.1, "optB88-vdW": -5.61, "RPBE": -4.19, "range": "1.91 eV, 36% of their mean size (0.57 eV without RPBE)", "signs": "agree"}, "desorption": {"about": "Whole, by detailed balance with an ideal gas, assuming that every collision sticks with no barrier, on 15 sites a nm². It may react sooner. The adsorbate's atoms vibrate harmonically on a rigid slab, with imaginary modes and those under 50 cm⁻¹ raised to that, which understates the entropy of what is loosely bound.", "°C": [200, 300, 400], "rev-vdW-DF2_zero_point_change_on_adsorbing_eV": 0.02, "free_energy_of_adsorption_at_10_Pa_eV": {"rev-vdW-DF2": [-5.91, -5.61, -5.31], "r²SCAN+rVV10": [-6.2, -5.9, -5.6], "optB88-vdW": [-5.69, -5.39, -5.1], "RPBE": [-4.06, -3.76, -3.46]}, "log10_rate_constant_per_s": {"rev-vdW-DF2": [-59.4, -45.9, -36.3], "r²SCAN+rVV10": [-62.5, -48.4, -38.5], "optB88-vdW": [-57.1, -43.9, -34.7], "RPBE": [-39.7, -29.6, -22.5], "range": [22.8, 18.8, 16.0], "range_without_RPBE": [5.4, 4.5, 3.8]}}, "in_rev-vdW-DF2": {"bonded": "W to 4 W; I to 3 W (×2)", "bonds_to_the_slab_Å": {"W1–W(s)": [2.46, 2.55, 2.78, 2.78], "I3–W(s)": [2.79, 2.89, 2.94], "I4–W(s)": [2.79, 2.89, 2.94]}, "own_bonds_Å": {"W1–I2": 2.67}, "bader_charge_e": -0.89, "bader_charges_e": {"W1": 0.22, "I2": -0.46, "I3": -0.32, "I4": -0.32}, "work_function_eV": {"clean": 5.02, "with_it": 4.94}, "d_band_centre_of_the_bonded_atoms_when_clean_eV": 0.0, "largest_move_of_a_slab_atom_Å": 0.16, "wavenumbers_cm-1": "20 23 60 64 69 72 72 105 124 126 134 219", "poses_and_their_eV_above_it_on_the_structures_mesh": [["W to 4 W; I to 3 W (×2)", 0.0], ["W to 4 W; I to 3 W (×2); I to 2 W", 0.4]], "structure_Å": "W1 0.00 0.00 1.87; I2 -0.29 -0.41 4.49; I3 3.49 -0.32 2.37; I4 -1.46 3.19 2.37; W(s) -0.91 -1.29 -0.01; W(s) -1.77 1.29 0.15; W(s) 1.80 -1.24 0.15; W(s) 0.99 1.40 -0.02; W(s) 4.67 -1.29 0.04; W(s) 3.71 1.38 0.05; W(s) -2.77 3.97 0.04; W(s) 0.06 3.96 0.05"}, "doubts": ["Some of these results are doubtful; see the notes after them."], "notes_on_the_results": {"doubts": ["It is 0.40 eV higher in rev-vdW-DF2 in the lowest pose found with no bond past the usual limit.", "In DFT 2 of its 4 starts didn't stay whole, and the lowest of those became WI2* + I*, so this minimum may be a high and short-lived one, whose energy is no guide to how strongly the face binds it."]}, "run_times": ["a search for a fragment's poses with the learned potential PET-MAD (68 atoms): 365 s on 16 vCPUs (AMD EPYC).", "relaxations with a learned potential, and not DFT (68 atoms): 15 s on one shared H100.", "rev-vdW-DF2 relaxation of a slab, 5 runs (64 to 68 atoms): 78 to 297 s each on 16 vCPUs (AMD EPYC, Intel Xeon).", "rev-vdW-DF2 single point on a slab, with a search for lower electronic states, 3 runs (64 to 68 atoms): 122 to 378 s each on 16 vCPUs (AMD EPYC, Intel Xeon).", "r²SCAN+rVV10 single point on a slab, with a search for lower electronic states, 2 runs (64 to 68 atoms): 140 to 151 s each on 16 vCPUs (AMD EPYC).", "optB88-vdW single point on a slab, with a search for lower electronic states, 2 runs (64 to 68 atoms): 45 to 75 s each on 16 vCPUs (AMD EPYC, Intel Xeon).", "RPBE single point on a slab, with a search for lower electronic states, 2 runs (64 to 68 atoms): 29 to 79 s each on 16 vCPUs (AMD EPYC, Intel Xeon).", "rev-vdW-DF2 force constants of an adsorbate by finite differences in the DFT code (68 atoms): 827 s on 16 vCPUs (AMD EPYC)."]}